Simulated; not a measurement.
{"formula": "Ag5Au4Sb", "space_group": "P-1", "property": "orbital make-up of the electronic states", "method": {"name": "r²SCAN, with Löwdin's projections of the states", "program": "our DFT code", "known_error": "In our tests on 61 crystals, our DFT code and VASP agreed within 0.05 eV on a centre and 1 point on a share nine times in ten, but another choice of orbitals often changes a share by 10 to 60% of itself, and typically moves a centre by 0.1 eV, or by 0.3 for an early metal's d and 0.7 for a metal's p."}, "notes": ["Our DFT code projects the states on free atoms' orbitals, made orthogonal by Löwdin's method, and our own script averages over energy, so counts and shares are approximate.", "A shell's centre is the mean energy of the middle 80% of its filled states, over all its element's atoms, and its marks are the means around their 10% and 90% points. Its count includes its share of the bonds, so a formally empty shell has one too.", "Energies are from the Fermi level, and states are counted down to −12 eV, or −17 for Sb 5s and Sb 5p. A shell may have gaps between its marks, so its centre is a mean and needn't be a level. Weight in a distant band can pull a mark far out, and the centre too.", "Densities of states are of both spins, and are converged to about 5%, except beside narrow peaks and in dips. Those at the Fermi level are averaged over about 0.1 eV, so beside a steep edge they take in its tail.", "These states are calculated without spin–orbit coupling, which would split Au 5d and Sb 5p."], "caution": "Some of these results are doubtful; see the notes after them.", "values": {"filled_shells": {"Ag 4d": {"electrons_per_atom": 9.9, "centre_eV": -4.75, "lower_mark_eV": -6.2, "upper_mark_eV": -3.2}, "Au 5d": {"electrons_per_atom": 9.8, "centre_eV": -4.43, "lower_mark_eV": -6.2, "upper_mark_eV": -2.8}, "Sb 5s": {"electrons_per_atom": 1.9, "centre_eV": -9.51, "lower_mark_eV": -11.2, "upper_mark_eV": -2.2}, "Sb 5p": {"electrons_per_atom": 3.7, "centre_eV": -4.08, "lower_mark_eV": -7.1, "upper_mark_eV": -0.7}}, "states_at_the_fermi_level_per_eV_per_atom": 0.24, "mean_states_per_eV_per_atom_in_ranges_from_the_fermi_level": {"−1.5 to 0 eV": 0.29, "−0.3 to 0 eV": 0.25, "0 to 0.3 eV": 0.25, "0 to 1.5 eV": 0.27}, "shares_at_the_fermi_level_percent": {"Sb 5p": 17, "Au 5d": 11, "Ag 4d": 8, "Sb 5s": 2, "the rest": 62}, "states_at_the_fermi_level_per_eV_per_atom_of_its_element": {"Ag 4d": 0.04, "Au 5d": 0.064, "Sb 5s": 0.059, "Sb 5p": 0.42}}, "structure": {"cell": {"a": 5.065, "b": 5.921, "c": 6.591, "alpha": 76.58, "beta": 75.23, "gamma": 74.45}, "sites": [["Ag", "1a", 0, 0, 0], ["Ag", "2i", 0.2043, 0.2966, 0.5934], ["Ag", "2i", 0.4056, 0.0956, 0.2029], ["Au", "2i", 0.2003, 0.8047, 0.5963], ["Au", "2i", 0.3946, 0.6078, 0.2046], ["Sb", "1c", 0, 0.5, 0]], "relaxed_in": "r²SCAN", "starting_structure": "a calculated one from the Alexandria database"}, "ground_state": {"method": "r²SCAN", "program": "our DFT code", "energy_above_hull_meV_per_atom": 49, "magnetic_order": "none"}, "notes_on_the_results": {"notes": ["Within 1.5 eV of the Fermi level the density of states, per eV and atom and averaged over about 0.1 eV, is highest (0.33) at −0.80 eV. Within 1.5 eV of the Fermi level it is lowest (0.24) at +1.35 eV.", "The rest of the states lies in shells that aren't named, such as most elements' outer s, or in no orbital, as between the atoms. At the Fermi level it is so large that the named shells are a poor description. Most metals' empty p shells aren't projected on, so their neighbours' counts and shares take in part of that weight."]}, "run_times": {"this_property": ["Our DFT code, r²SCAN single point with density of states (10 atoms, 336 k-points, 1,848-point k-mesh for the density of states): 1.8 min on 16 vCPUs (Intel Xeon)."]}}